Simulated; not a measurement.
{"formula": "La5CoAu2N", "space_group": "Cmc2_1", "property": "relaxed structure and formation energy", "method": {"name": "r²SCAN", "program": "dft", "known_error": "On alloys and other crystals with few anions or none in our tests, it missed measured formation enthalpies by 0.05 eV per atom and volumes by 1.5% on average. Its competing phases and elements may have used any of our builds. Put on one zero, their energies agreed within 0.13 meV per atom in nine of ten, but about one magnetic run in fifty ended in another state."}, "notes": ["A learned potential took the relaxation's first steps, and DFT finished it. No distortion of lower symmetry was looked for, except any that an order of spins or orbitals brings, so the crystal may be unstable against one.", "The values with spin–orbit coupling rest on a further run, with no atom moved. All the others leave it out.", "The hull is built from a list of measured and predicted phases of these elements, in the same method. Most of those were relaxed by a learned potential and then loosely by DFT, which in a few left the potential's cell as it was.", "In our tests the cohesive energies of 22 transition metals missed by 0.4 eV per atom on average, and a compound carries its elements' errors in proportion.", "The states at the Fermi level are averaged over about 0.1 eV.", "A label such as La1 counts that element's sites, in the structure's order.", "Our list of phases has no other structure of this formula, so none was compared."], "structure": {"cell": {"a": 4.082, "b": 17.867, "c": 13.473}, "sites": [["La", "4a", 0, 0.0032, 0], ["La", "4a", 0, 0.1517, 0.225], ["La", "4a", 0, 0.1864, 0.6014], ["La", "4a", 0, 0.2179, 0.8888], ["La", "4a", 0, 0.4562, 0.2376], ["Co", "4a", 0, 0.2859, 0.2461], ["Au", "4a", 0, 0.367, 0.5363], ["Au", "4a", 0, 0.392, 0.902], ["N", "4a", 0, 0.0547, 0.6505]], "relaxed_in": "r²SCAN", "before_relaxation": {"source": "a calculated one from the Alexandria database", "space_group": "Cmc2_1", "cell": {"a": 4.073, "b": 18.122, "c": 13.47}, "sites": [["La", "4a", 0, 0.0023, 0], ["La", "4a", 0, 0.1492, 0.2255], ["La", "4a", 0, 0.1861, 0.6044], ["La", "4a", 0, 0.2164, 0.8886], ["La", "4a", 0, 0.4558, 0.2381], ["Co", "4a", 0, 0.2904, 0.2482], ["Au", "4a", 0, 0.3673, 0.54], ["Au", "4a", 0, 0.3906, 0.9023], ["N", "4a", 0, 0.0547, 0.6498]]}}, "values": {"formation_energy_eV_per_atom": -0.718, "energy_above_hull_meV_per_atom": 70, "cohesive_energy_eV_per_atom": 4.72, "band_gap_eV": 0.0, "states_at_fermi_level_per_eV_per_atom": 0.66, "unenhanced_sommerfeld_coefficient_mJ_per_K2_per_mol_of_atoms": 1.56, "density_g_per_cm3": 7.85, "volume_Å3_per_atom": 27.29, "magnetic_order": "none", "formation_energy_with_spin_orbit_eV_per_atom": -0.728, "band_gap_with_spin_orbit_eV": 0.0, "states_at_fermi_level_with_spin_orbit_per_eV_per_atom": 0.66, "dimensions_of_bonding": 3, "is_polar": true, "nearest_neighbours_Å": {"La–N": 2.28, "La–Co": 2.41, "La–Au": 3.11}, "neighbours": {"La1": "1 N at 2.28 Å, 4 Au (2 at 3.13 and 2 at 3.14 Å) and 3 La (1 at 3.65 and 2 at 3.89 Å)", "La2": "1 Co at 2.41 Å, 4 Au (2 at 3.24 and 2 at 3.28 Å) and 7 La at 3.80 to 4.05 Å", "La3": "1 N at 2.44 Å, 2 Co at 2.87 Å, 3 Au (1 at 3.34 and 2 at 3.65 Å) and 8 La (1 at 3.65, 2 at 3.74 and 5 at 3.91 Å)", "La4": "2 Co at 2.80 Å (93° apart), 3 Au (1 at 3.11 and 2 at 3.23 Å) and 5 La (2 at 3.80 and 3 at 3.91 Å)", "La5": "2 N at 2.36 Å (120° apart), 1 Co at 3.04 Å, 1 Au at 3.50 Å and 4 La (2 at 3.74 and 2 at 3.89 Å)", "Co": "6 La (1 at 2.41 and 5 at 2.80 to 3.04 Å) [octahedron, uneven bonds, angles 79 to 95°]", "Au1": "7 La at 3.13 to 3.34 Å", "Au2": "8 La at 3.11 to 3.65 Å", "N": "4 La (1 at 2.28, 2 at 2.36 and 1 at 2.44 Å) [NLa₄ tetrahedron, angles 101 to 120°]"}, "lowest_mixture_of_other_formulas": [{"formula": "La3AuN", "space_group": "Pnma", "share_of_atoms": 0.556, "formation_energy_eV_per_atom": -1.03, "structure_is_from": "OQMD"}, {"formula": "LaAu", "space_group": "Cmcm", "share_of_atoms": 0.222, "formation_energy_eV_per_atom": -0.9, "structure_is_from": "the Materials Project"}, {"formula": "LaCo", "space_group": "P6_3/mmc", "share_of_atoms": 0.222, "formation_energy_eV_per_atom": -0.07, "structure_is_from": "our own calculations"}], "energy_above_that_mixture_meV_per_atom": 70}, "notes_on_the_results": {"notes": ["The formation energy is relative to double hcp La, ferromagnetic fcc Co (lower in r²SCAN than its usual form), fcc Au and N₂ molecules.", "No lower state came from starting with parallel spins."]}, "run_times": {"relaxation_and_ground_state": ["The learned potential PET-OMat, first guess at the structure, which DFT may not use (18 atoms): 10 s on 4 vCPUs (Intel Xeon).", "r²SCAN single point, 2 runs (18 atoms): 67 s (80 k-points, light settings) and 3.8 min (20 k-points, spin-polarised) on 4 vCPUs (Intel Xeon).", "r²SCAN single point, 3 runs (18 atoms): from 39 s (80 k-points, spin-polarised, light settings) to 62 s (180 k-points) on 16 vCPUs (Intel Xeon), summing to 2.6 min.", "r²SCAN relaxation (18 atoms, 96 k-points, 9 steps): 2.4 min on 16 vCPUs (Intel Xeon).", "r²SCAN single point with band energies (18 atoms, 120 k-points, bands at 98 k-points): 2.6 min on 16 vCPUs (Intel Xeon).", "r²SCAN single point with density of states (18 atoms, 81 k-points, 648-point k-mesh for the density of states): 77 s on 16 vCPUs (Intel Xeon).", "r²SCAN+SOC single point with density of states (18 atoms, 81 k-points, 648-point k-mesh for the density of states): 8.0 min on 16 vCPUs (Intel Xeon).", "Together these used 4.8 vCPU-hours."]}}